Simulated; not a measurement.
{"formula": "CaFe3Al9", "space_group": "C2/m", "property": "magnetic ground state among collinear orders", "method": {"name": "r²SCAN", "program": "dft", "known_error": "On metals of V to Ni other than oxides and halides in our tests, it told rightly whether a magnet has a net moment or is an antiferromagnet in 82 of 96, made strong magnets' net moments 14% too large on average, and gave moments to 13 of 22 that have no magnetic order. Its competing phases and elements may have used any of our builds. Put on one zero, their energies agreed within 0.13 meV per atom in nine of ten, but about one magnetic run in fifty ended in another state."}, "notes": ["The moments are spins alone, and a site's is that within a sphere whose radius is about 0.4 of its atom's shortest bond.", "A label such as Fe1 counts that element's sites, in the structure's order.", "Moments that are too large can reverse the polarisation's sign, as they do in iron.", "r²SCAN puts the magnetic metals Cr, Fe and Co too low in energy beside many of their compounds, so one that has been made can seem unstable, most of all where that element is among its competing phases.", "In our tests r²SCAN made most magnetic metals' net moments too large, a few by over half. A weak moment can be several times too large, and even a large one may not be real."], "caution": "Some of these results are doubtful; see the notes after them.", "values": {"magnetic_order": "ferromagnetic", "kind_of_order_is_decided_in_this_method": true, "net_moment_μB_per_formula_unit": 5.1, "magnetisation_T": 0.3, "site_moments_μB": {"Ca": -0.04, "Fe1": 1.79, "Fe2": 2.07, "Al2": -0.04, "Al3": -0.04}, "spin_polarisation_at_fermi_level_percent": -16, "list_of_orders": [{"order": "parallel spins", "energy_meV_per_magnetic_atom": 0}, {"order": "spins opposed in none of the Fe2–Fe2 pairs at 2.51 Å, 1/4 of the Fe1–Fe2 pairs at 4.44 Å and half of the Fe2–Fe2 pairs at 6.25 Å", "energy_meV_per_magnetic_atom": 13.8}, {"order": "spins opposed in none of the Fe2–Fe2 pairs at 2.51 Å, half of the Fe1–Fe2 pairs at 4.44 Å and none of the Fe2–Fe2 pairs at 6.25 Å", "energy_meV_per_magnetic_atom": 28}, {"order": "spins opposed in all of the Fe2–Fe2 pairs at 2.51 Å, all of the Fe1–Fe2 pairs at 4.44 Å and none of the Fe2–Fe2 pairs at 6.25 Å", "energy_meV_per_magnetic_atom": 198}]}, "structure": {"cell": {"a": 5.023, "b": 12.634, "c": 6.683, "beta": 110.87}, "sites": [["Ca", "2a", 0, 0, 0], ["Fe", "2d", 0, 0.5, 0.5], ["Fe", "4e", 0.25, 0.25, 0], ["Al", "2c", 0, 0, 0.5], ["Al", "8j", 0.0955, 0.3853, 0.2181], ["Al", "8j", 0.1714, 0.177, 0.3384]], "relaxed_in": "r²SCAN", "starting_structure": "a calculated one, made by putting other elements into a structure from the Materials Project or the Crystallography Open Database and relaxing it with the learned potential PET-OMat"}, "ground_state": {"method": "r²SCAN", "program": "dft", "energy_above_hull_meV_per_atom": 1}, "notes_on_the_results": {"notes": ["By their coarse meshes of k-points, the list's energies can be several meV off.", "The polarisation is averaged over about 0.1 eV, and is negative since it favours the minority spin.", "This is the lowest state found from 19 collinear starts. The list's distances and energies, per Fe, are from rougher runs with fewer k-points, on the structure relaxed from parallel spins. With the two compared states relaxed and with the full k-points, the best other state of short period (spins opposed in none of the Fe2–Fe2 pairs at 2.51 Å, half of Fe1–Fe2 at 4.44 Å and none of Fe2–Fe2 at 6.25 Å) lies 27 meV per Fe higher. An order that turns over less often, as with two layers up and two down, or unevenly, as with one spin in four, lies closer to parallel spins, at +12.8 meV per Fe with the full k-points, but isn't counted as the best other state. The list leaves out further states, from +29 up."]}}